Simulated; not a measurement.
{"material": "an amorphous solid of 81.5% SiO₂, 18.5% Na₂O by moles", "nominal_atomic_percent": {"Na": 12.33, "O": 60.5, "Si": 27.17}, "how_its_cells_were_made": "The learned potential PET-MAD-S 1.6 cooled 6 melts of about 98 atoms (starting temperature 3900 to 4300 K) at 86 to 95 K/ps, with its pressure corrected to DFT's, to 45% of their starting temperature, and then to 300 K in a few ps. VASP, in r²SCAN+rVV10 without spin, then relaxed each glass's atoms and volume at 0 K. Springs kept the hot anions from pairing. So fast a quench leaves more disorder than a real glass has, and the composition may really crystallise or unmix.", "cell": "Number 5 of 6. One cell's values scatter about the glass's.", "atoms_in_the_cell": {"Na": 12, "O": 60, "Si": 27}, "structure": {"method": "A learned potential's quench, last relaxed in r²SCAN+rVV10 by our DFT code.", "cubic_cell_side_angstrom": 11.149, "positions_angstrom": {"Na": [[9.96, 0.13, 2.78], [6.32, 7.74, 4.95], [2.56, 1.64, 5.16], [9.81, 9.06, 6.2], [7.98, 1.91, 4.73], [1.15, 2.79, 8.76], [9.6, 6.89, 3.35], [5.68, 9.53, 10.03], [10.67, 1.01, 5.9], [7.65, 9.35, 1.93], [5.15, 3.83, 0.71], [1.32, 5.37, 0.26]], "O": [[8.0, 1.05, 9.21], [7.01, 0.59, 6.82], [7.4, 10.27, 11.03], [4.29, 0.18, 0.05], [5.23, 0.41, 8.84], [8.43, 7.38, 5.19], [4.71, 10.68, 2.63], [3.39, 8.43, 2.72], [10.52, 6.03, 5.57], [0.5, 9.01, 10.96], [2.61, 0.5, 9.22], [4.46, 9.34, 5.01], [8.42, 4.76, 6.4], [5.81, 4.67, 9.52], [1.35, 1.17, 7.09], [1.76, 5.39, 6.56], [9.46, 10.86, 7.32], [7.68, 0.43, 2.98], [2.45, 10.56, 4.06], [6.22, 7.79, 2.67], [3.67, 4.4, 7.95], [10.03, 4.43, 2.76], [7.7, 3.07, 2.48], [5.2, 5.3, 2.93], [1.28, 8.17, 4.19], [5.18, 7.29, 9.43], [9.77, 8.41, 1.74], [3.17, 1.54, 1.92], [8.87, 2.26, 7.0], [5.05, 9.14, 7.54], [7.76, 5.66, 2.39], [0.74, 9.88, 2.27], [4.5, 0.44, 6.37], [8.93, 4.04, 8.98], [0.68, 3.93, 4.69], [3.34, 3.46, 3.58], [5.57, 2.68, 7.58], [0.59, 10.11, 8.63], [9.59, 8.63, 9.43], [9.3, 6.86, 7.68], [9.97, 11.0, 10.46], [2.64, 5.99, 3.43], [0.08, 3.74, 10.42], [5.93, 6.05, 0.54], [4.21, 2.59, 9.82], [6.29, 6.77, 7.03], [1.0, 2.84, 2.42], [2.61, 9.96, 7.05], [10.83, 3.95, 7.16], [4.14, 5.14, 5.4], [5.8, 1.69, 1.51], [10.94, 10.34, 4.72], [8.36, 1.46, 0.59], [10.15, 6.09, 10.09], [1.14, 7.33, 1.7], [7.68, 6.74, 9.81], [10.11, 2.05, 3.97], [2.97, 4.09, 1.03], [8.8, 4.33, 0.38], [3.65, 6.98, 7.3]], "Si": [[1.72, 11.04, 7.94], [9.17, 7.09, 9.27], [10.97, 3.25, 3.46], [5.14, 7.49, 7.76], [2.58, 3.05, 2.13], [3.34, 5.49, 6.77], [4.86, 3.63, 8.71], [8.59, 4.34, 1.97], [8.97, 6.31, 6.19], [4.03, 0.95, 9.8], [4.5, 0.73, 1.57], [8.43, 0.8, 7.67], [0.98, 9.78, 3.9], [7.42, 1.54, 1.91], [0.37, 4.85, 5.97], [8.38, 0.27, 10.61], [6.2, 6.18, 10.09], [4.12, 9.97, 6.49], [2.12, 7.43, 3.0], [9.85, 4.46, 10.28], [10.72, 9.72, 9.83], [0.12, 8.65, 1.35], [3.78, 9.74, 3.57], [6.27, 6.33, 2.16], [3.87, 4.99, 3.8], [9.21, 3.77, 7.43], [5.61, 1.06, 7.4]]}}, "density": {"method": "The volume that VASP's r²SCAN+rVV10 gave after the learned potential's quench.", "known_error": "It was 4% from the measured density (root mean square) in 45 oxide glasses and dense films.", "g_per_cm3": 2.39}, "thermal_conductivity": {"method": "Calculated by the harmonic theory of Allen and Feldman, in r²SCAN+rVV10 without spin, by our plane-wave PAW DFT code. That relaxed the cell's atoms again at its volume, to 0.003 eV/Å, and found its force constants by perturbation theory, at 500 eV and Γ. They were interpolated to 4×4×4 wavevectors, with the long-ranged forces of the Born charges. A mode's diffusivity sums its couplings to the others by the heat flux, and we gave that sum's delta function a Gaussian's standard deviation of 1.3 meV, which is four spacings of the lower half of the modes. The modes have Bose–Einstein statistics, and the structure is frozen at every temperature. Anharmonicity, the long free paths of sound waves, any electrons' heat and a film's interfaces are left out.", "known_error": "It usually reads low, and it failed its check on films. For about 55 bulk oxide glasses at room temperature, it gave a median 0.8 of the measured value, and 0.65 to 1.1 for eight in ten. About a quarter of those were measured as diffusivities, which we multiplied by our own heat capacities. For 19 oxide and nitride films the median was 0.8 too, but that range was 0.5 to 1.6, and it predicted the changes between one laboratory's films no better than assuming none. In–Zn and In–Ga–Zn oxides read 0.45 to 0.75, and no oxide of Hf or Zr could be checked. Other temperatures are nearly unchecked, and the cold values can be much lower still, as Si₃N₄'s was at 100 K.", "at_300_k_w_per_m_k": 0.867, "along_x_y_and_z_at_300_k_w_per_m_k": [0.87, 0.798, 0.935], "by_temperature_w_per_m_k": {"100 K": 0.449, "150 K": 0.616, "200 K": 0.728, "250 K": 0.808, "300 K": 0.867, "400 K": 0.949, "500 K": 1.0, "600 K": 1.04}}, "dielectric_response": {"method": "Perturbation theory in r²SCAN+rVV10 by our DFT code, on a shifted 2×2×2 mesh, with the ions' part from the harmonic modes at Γ. One soft mode can dominate that part in a cell.", "known_error": "These weren't themselves checked against measurements. In 356 oxide cells both constants were a median 2% above those of a method in VASP, whose static constant erred by about 25% against measured oxides. That one was 1.6 to 1.8 times too high for five of nine films with much La or Zr, and only 0.4 to 0.6 of the four highest measured constants, those of Nb₂O₅, SrTa₂O₆, LaLuO₃ and a bismuth borate.", "electronic_dielectric_constant": 2.23, "static_dielectric_constant": 5.15, "mean_born_charges_e": {"Na": 1.06, "O": -1.6, "Si": 3.08}}, "run_times": ["r²SCAN+rVV10 relaxation, perturbation theory with a field and Allen–Feldman sums in our DFT code (99 atoms): 557 s on 16 vCPUs (AMD EPYC)."]}